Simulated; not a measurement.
{"material": "amorphous SiO₂/largely crystalline HfO₂ with an oxide layer of 75% Sr and 25% Ca", "family": "dipole layers between amorphous silica and largely crystalline hafnia", "design": {"dopant": "Sr", "codopant": "Ca", "share": 25}, "added_cations_1e14_per_cm2": {"Ca": 1.81, "Sr": 5.44}, "method": "Learned potentials made this structure. NEP89 quenched the two films, and PET-MAD relaxed them, and then, with every mass set to 25 u, melted the middle of the stack at 5000 K, held it at 3200 K for 4.5 ps, cooled it to 1400 K in 9 ps and then to 100 K, and relaxed it. r²SCAN at 500 eV (PAW, Γ point, dipole correction) then relaxed it for up to 12 steps, towards 0.12 eV/Å. Atoms tagged 0 stayed where the potentials put them, and those tagged 2 moved as one body. The undoped stacks' and crystalline oxides' values were calculated beforehand in the DFT code, with the same PAW files. A threshold shift is the vacuum step of a blank, which is the same stack with a layer of HfO₂, less this stack's.", "check_against_measurements": "This method missed its check: for six elements, differences between mean shifts were 0.32 V off, where 0.25 was allowed and predicting no change gives 0.44. That supports a large change's direction, and not its size. The other quantities are unchecked. No measured shift was compared for Ca. Measured with Sr alone, in other stacks: the most negative of five caps of unknown dose (Kirsch et al., Applied Physics Letters, 2008), whose shifts were 0.25 to 0.6 V in size (Sivasubramani et al., VLSI Symposium 2007).", "limits": "There is no silicon channel, gate metal or fixed charge, and the layer was put at the interface by hand. The potentials have no explicit long-range electrostatics. PET-MAD's energies favour large dipoles more than r²SCAN's do, so it probably exaggerates differences between layers. The slab's free faces can set its gap. The melt's height is fixed by an assumed volume for each oxide, which the added thickness mostly repeats.", "note": "This is one small glass. Its step scatters from glass to glass by 0.6 to 1.2 V, depending on the layer, so only the mean of many is a prediction. A state's shares are as the DFT code divides it among the atoms, and another division would give other shares.", "zero_of_the_shifts": "The blank only adds HfO₂ to HfO₂, which should shift nothing, yet its vacuum step lies 0.26 ± 0.05 V from that of the stack with no layer, for an unknown cause. So the zero of these shifts is unsure by about that much, and those from the blank were mostly more negative than the measured ones.", "threshold_shift_of_all_cells_V": {"mean": -1.085, "standard_error": 0.088, "cells": 127, "mean_from_the_stack_with_no_layer": -0.816}, "r2SCAN": {"vacuum_step_hafnia_less_silica_eV": -1.207, "slab_gap_eV": 3.811, "highest_filled_state_shares": {"O": 0.94, "Si": 0.05, "Hf": 0.0, "Sr": 0.0, "Ca": 0.01}, "lowest_empty_state_shares": {"O": 0.4, "Si": 0.0, "Hf": 0.59, "Sr": 0.01, "Ca": 0.0}, "threshold_shift_V": -0.433, "largest_force_left_eV_per_angstrom": 0.096, "dopants": {"Ca": {"effective_coordination_number": 4.2, "oxygen_bond_angstrom": 2.285, "share_of_its_oxygens_on_Si": 0.67, "share_of_its_oxygens_on_Hf": 0.33}, "Sr": {"effective_coordination_number": 4.76, "oxygen_bond_angstrom": 2.512, "share_of_its_oxygens_on_Si": 0.62, "share_of_its_oxygens_on_Hf": 0.54}}, "Si_O_Si_bridges": 41, "oxygens_on_one_Si": 14, "O_O_bonds": 0}, "HSE06_on_that_structure": {"vacuum_step_hafnia_less_silica_eV": -1.327, "slab_gap_eV": 4.862}, "structure_from_the_learned_potentials": {"cell_angstrom": [10.5, 10.5, 29.0], "elements": "O O Si O Si O Si O O O O Si O Si O O Si O O O O O O Si O O O O Si O O O Si Si Si O O Si O O Si O Si O O Si Si O O Si O Si Si O Si Si O O O O O O O O O O O Si O O Si Si O O Hf Hf O O O Hf Hf O O O O Hf Hf O Hf O Hf Hf O O O O O O O Hf Hf O O O O O O O O O Hf Hf O O O Hf Hf O O Hf O Hf O O O O Hf O Hf Hf O Hf Hf O O O O O Hf O Hf O O O O O Sr O Sr O Ca Sr O O O Sr O Sr Sr Ca", "tags": "0000110011101101010100000011000010000101101100111010111101000110010010101112212211121221222121112122111121111221121212222122211122211222121212211111111111111111", "positions_angstrom": [[2.664, 7.051, 7.496], [5.564, 3.476, 7.968], [6.219, 0.589, 6.998], [2.446, 10.055, 8.908], [4.855, 3.854, 11.975], [5.736, 0.827, 10.283], [6.163, 3.412, 6.467], [1.375, 8.033, 5.464], [4.492, 9.326, 14.852], [7.252, 6.918, 10.267], [7.191, 6.866, 13.018], [8.824, 4.387, 7.285], [4.744, 5.499, 12.159], [7.968, 3.545, 11.735], [7.292, 1.156, 8.11], [8.609, 5.101, 11.589], [5.41, 6.345, 5.974], [4.169, 6.9, 9.96], [6.736, 7.254, 5.664], [9.048, 8.119, 11.699], [0.376, 8.959, 7.715], [8.032, 5.595, 7.965], [9.531, 3.603, 8.526], [0.558, 3.048, 8.548], [3.46, 4.846, 8.546], [6.916, 9.828, 6.263], [6.454, 3.69, 12.363], [7.833, 2.572, 10.414], [0.179, 8.973, 6.117], [4.008, 6.889, 5.28], [3.392, 2.081, 8.568], [5.607, 4.732, 5.65], [9.841, 1.509, 13.312], [7.649, 8.38, 6.455], [3.836, 6.4, 8.423], [9.908, 4.815, 6.145], [5.872, 1.86, 6.001], [9.348, 9.666, 11.186], [5.21, 6.528, 7.572], [1.73, 7.716, 9.82], [9.192, 2.011, 16.227], [7.77, 8.082, 8.066], [3.702, 6.629, 11.573], [9.752, 6.807, 9.448], [9.162, 8.438, 5.818], [3.307, 0.58, 7.946], [8.283, 6.832, 8.956], [8.902, 2.758, 12.792], [0.88, 1.895, 13.269], [0.934, 4.253, 6.039], [3.83, 3.054, 12.874], [4.21, 3.451, 8.832], [7.206, 1.166, 9.799], [3.253, 10.491, 12.823], [1.139, 9.004, 9.172], [3.537, 9.091, 13.486], [0.987, 2.714, 5.418], [4.538, 3.485, 10.414], [1.383, 4.032, 7.569], [1.86, 5.415, 5.406], [4.829, 0.07, 7.694], [1.116, 3.215, 10.015], [8.073, 10.296, 10.331], [2.594, 0.757, 6.49], [7.766, 3.491, 6.486], [9.529, 0.14, 12.469], [0.278, 0.039, 5.61], [2.464, 6.873, 5.876], [4.156, 8.048, 12.302], [0.528, 1.597, 7.799], [8.057, 6.736, 11.719], [1.073, 1.298, 6.269], [4.898, 5.237, 18.073], [2.067, 1.988, 18.393], [9.019, 5.086, 19.56], [2.517, 8.664, 23.3], [1.047, 8.667, 21.906], [10.113, 1.342, 17.461], [9.018, 8.675, 21.699], [2.519, 1.662, 23.299], [9.004, 8.551, 19.467], [10.039, 10.293, 19.918], [7.777, 6.752, 19.519], [1.371, 10.415, 23.72], [9.294, 1.179, 14.846], [2.518, 5.16, 23.297], [10.435, 3.413, 22.184], [2.29, 8.597, 18.103], [7.772, 5.166, 23.284], [3.816, 6.913, 23.669], [5.181, 6.915, 22.194], [3.826, 1.599, 19.49], [3.815, 10.413, 23.675], [10.27, 5.328, 17.995], [10.349, 8.544, 17.993], [9.852, 3.466, 16.207], [9.018, 1.665, 21.702], [2.277, 8.305, 14.21], [1.05, 5.163, 21.901], [5.179, 10.414, 22.196], [3.742, 5.314, 19.715], [2.301, 4.838, 18.386], [4.996, 10.401, 19.983], [2.505, 6.951, 19.882], [3.764, 8.668, 21.714], [5.059, 6.983, 19.995], [10.244, 6.912, 20.067], [4.504, 3.432, 20.126], [5.006, 3.885, 15.787], [6.293, 8.666, 21.9], [5.182, 3.414, 22.193], [3.498, 5.031, 16.515], [10.218, 3.444, 19.886], [6.296, 1.663, 21.907], [2.205, 10.334, 16.412], [10.437, 6.915, 22.182], [3.71, 8.722, 19.577], [9.068, 6.918, 23.652], [6.625, 10.412, 23.718], [7.77, 8.666, 23.285], [9.021, 5.166, 21.699], [6.344, 7.035, 18.169], [1.371, 3.415, 23.72], [9.067, 10.417, 23.662], [3.767, 1.661, 21.713], [4.746, 8.382, 17.667], [1.157, 10.436, 18.155], [2.01, 3.802, 15.988], [7.773, 1.663, 23.29], [10.433, 10.417, 22.187], [3.816, 3.41, 23.669], [3.087, 8.399, 16.146], [0.797, 3.482, 17.673], [6.296, 5.166, 21.899], [6.626, 3.418, 23.715], [1.374, 6.912, 23.715], [4.069, 6.509, 15.35], [9.066, 3.416, 23.655], [1.086, 6.894, 18.398], [3.767, 5.16, 21.713], [6.309, 3.653, 17.34], [1.049, 1.666, 21.904], [6.627, 6.916, 23.713], [7.418, 8.912, 18.22], [2.25, 6.076, 11.914], [2.504, 10.42, 19.692], [6.017, 10.408, 16.849], [6.934, 5.73, 16.775], [8.446, 1.656, 19.431], [7.619, 2.063, 16.733], [6.014, 5.753, 14.443], [1.391, 6.026, 14.133], [5.162, 1.988, 17.973], [0.174, 9.812, 10.251], [1.875, 6.677, 16.497], [2.807, 1.703, 14.698], [7.515, 3.906, 18.972], [2.418, 1.598, 11.283], [5.699, 8.991, 10.397], [0.933, 5.672, 10.077]]}, "structure_after_r2SCAN": {"cell_angstrom": [10.5, 10.5, 29.0], "elements": "O O Si O Si O Si O O O O Si O Si O O Si O O O O O O Si O O O O Si O O O Si Si Si O O Si O O Si O Si O O Si Si O O Si O Si Si O Si Si O O O O O O O O O O O Si O O Si Si O O Hf Hf O O O Hf Hf O O O O Hf Hf O Hf O Hf Hf O O O O O O O Hf Hf O O O O O O O O O Hf Hf O O O Hf Hf O O Hf O Hf O O O O Hf O Hf Hf O Hf Hf O O O O O Hf O Hf O O O O O Sr O Sr O Ca Sr O O O Sr O Sr Sr Ca", "tags": "0000110011101101010100000011000010000101101100111010111101000110010010101112212211121221222121112122111121111221121212222122211122211222121212211111111111111111", "positions_angstrom": [[2.664, 7.051, 7.496], [5.564, 3.476, 7.968], [6.219, 0.589, 6.998], [2.446, 10.055, 8.908], [4.948, 3.766, 11.941], [5.77, 0.792, 10.292], [6.163, 3.412, 6.467], [1.375, 8.033, 5.464], [4.528, 9.266, 14.699], [7.301, 6.883, 10.267], [7.415, 6.751, 13.041], [8.824, 4.387, 7.285], [4.817, 5.408, 12.141], [8.068, 3.488, 11.675], [7.292, 1.156, 8.11], [8.708, 5.039, 11.487], [5.41, 6.345, 5.974], [4.214, 6.843, 9.955], [6.736, 7.254, 5.664], [9.136, 8.058, 11.64], [0.376, 8.959, 7.715], [8.032, 5.595, 7.965], [9.531, 3.603, 8.526], [0.558, 3.048, 8.548], [3.46, 4.846, 8.546], [6.916, 9.828, 6.263], [6.557, 3.64, 12.31], [7.913, 2.481, 10.392], [0.179, 8.973, 6.117], [4.008, 6.889, 5.28], [3.392, 2.081, 8.568], [5.607, 4.732, 5.65], [9.9, 1.419, 13.196], [7.649, 8.38, 6.455], [3.836, 6.4, 8.423], [9.908, 4.815, 6.145], [5.872, 1.86, 6.001], [9.362, 9.604, 11.096], [5.21, 6.528, 7.572], [1.788, 7.706, 9.805], [9.209, 1.869, 16.035], [7.77, 8.082, 8.066], [3.767, 6.526, 11.555], [9.794, 6.802, 9.384], [9.162, 8.438, 5.818], [3.307, 0.58, 7.946], [8.309, 6.833, 8.937], [9.027, 2.739, 12.733], [0.951, 1.728, 13.156], [0.934, 4.253, 6.039], [3.952, 2.914, 12.81], [4.21, 3.451, 8.832], [7.236, 1.106, 9.784], [3.331, 10.386, 12.627], [1.165, 8.982, 9.152], [3.588, 9.011, 13.34], [0.987, 2.714, 5.418], [4.596, 3.458, 10.384], [1.383, 4.032, 7.569], [1.86, 5.415, 5.406], [4.829, 0.07, 7.694], [1.132, 3.216, 10.007], [8.077, 10.195, 10.238], [2.594, 0.757, 6.49], [7.766, 3.491, 6.486], [9.486, 0.099, 12.35], [0.278, 0.039, 5.61], [2.464, 6.873, 5.876], [4.26, 7.941, 12.242], [0.528, 1.597, 7.799], [8.165, 6.669, 11.671], [1.073, 1.298, 6.269], [4.925, 5.077, 17.8], [2.106, 1.83, 18.138], [9.043, 4.911, 19.29], [2.547, 8.484, 23.022], [1.077, 8.488, 21.628], [10.136, 1.208, 17.252], [9.047, 8.496, 21.421], [2.549, 1.483, 23.021], [9.039, 8.373, 19.181], [10.077, 10.115, 19.639], [7.812, 6.581, 19.248], [1.401, 10.236, 23.442], [9.314, 1.014, 14.683], [2.548, 4.981, 23.019], [10.465, 3.234, 21.906], [2.296, 8.436, 17.877], [7.802, 4.986, 23.006], [3.846, 6.733, 23.392], [5.211, 6.735, 21.916], [3.859, 1.423, 19.22], [3.845, 10.234, 23.397], [10.301, 5.162, 17.738], [10.364, 8.346, 17.705], [9.85, 3.327, 15.976], [9.048, 1.485, 21.424], [2.322, 8.221, 14.03], [1.08, 4.983, 21.623], [5.209, 10.235, 21.918], [3.773, 5.138, 19.44], [2.33, 4.678, 18.117], [5.033, 10.232, 19.72], [2.549, 6.775, 19.619], [3.794, 8.489, 21.436], [5.098, 6.801, 19.725], [10.277, 6.739, 19.796], [4.548, 3.255, 19.84], [5.032, 3.752, 15.538], [6.323, 8.486, 21.622], [5.212, 3.234, 21.916], [3.516, 4.904, 16.238], [10.238, 3.276, 19.624], [6.325, 1.483, 21.629], [2.22, 10.19, 16.198], [10.466, 6.735, 21.904], [3.745, 8.56, 19.319], [9.098, 6.738, 23.374], [6.655, 10.233, 23.44], [7.8, 8.486, 23.008], [9.051, 4.987, 21.421], [6.373, 6.876, 17.921], [1.401, 3.235, 23.442], [9.096, 10.238, 23.384], [3.797, 1.482, 21.435], [4.779, 8.246, 17.437], [1.181, 10.287, 17.927], [2.019, 3.665, 15.738], [7.803, 1.484, 23.012], [10.463, 10.238, 21.909], [3.845, 3.23, 23.392], [3.136, 8.254, 15.96], [0.828, 3.331, 17.411], [6.325, 4.986, 21.622], [6.656, 3.238, 23.437], [1.404, 6.732, 23.437], [4.185, 6.446, 15.214], [9.096, 3.236, 23.377], [1.114, 6.721, 18.153], [3.797, 4.981, 21.435], [6.307, 3.475, 17.104], [1.079, 1.486, 21.627], [6.657, 6.737, 23.435], [7.456, 8.736, 17.944], [2.307, 5.978, 11.87], [2.542, 10.256, 19.446], [6.109, 10.237, 16.524], [6.998, 5.571, 16.548], [8.452, 1.474, 19.178], [7.636, 1.9, 16.522], [6.101, 5.615, 14.32], [1.15, 6.072, 13.964], [5.17, 1.803, 17.679], [0.202, 9.788, 10.21], [1.908, 6.529, 16.236], [2.904, 1.572, 14.583], [7.531, 3.736, 18.719], [2.477, 1.567, 11.2], [5.701, 8.957, 10.353], [0.983, 5.655, 10.018]]}, "run_times": ["melt and quench of 2 cells with the learned potential PET-MAD, 64 runs (160 atoms): 2,532 to 5,174 s each on 4 vCPUs (AMD EPYC, Intel Xeon).", "r²SCAN relaxation, 127 runs (160 atoms): 103 to 1,049 s each on 16 vCPUs (AMD EPYC, Intel Xeon).", "HSE06 single point, 4 runs (160 atoms): 415 to 643 s each on 16 vCPUs (AMD EPYC)."]}